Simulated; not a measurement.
{"material": "amorphous SiO₂/largely crystalline HfO₂ with an oxide layer of 75% B and 25% Tm", "family": "dipole layers between amorphous silica and largely crystalline hafnia", "design": {"dopant": "Tm", "codopant": "B", "share": 75}, "added_cations_1e14_per_cm2": {"B": 5.44, "Tm": 1.81}, "method": "Learned potentials made this structure. NEP89 quenched the two films, and PET-MAD relaxed them, and then, with every mass set to 25 u, melted the middle of the stack at 5000 K, held it at 3200 K for 4.5 ps, cooled it to 1400 K in 9 ps and then to 100 K, and relaxed it. r²SCAN in our DFT code at 500 eV (PAW, Γ point, dipole correction) then relaxed it for up to 12 steps, towards 0.12 eV/Å. Atoms tagged 0 stayed where the potentials put them, and those tagged 2 moved as one body. The undoped stacks' and crystalline oxides' values were calculated beforehand in our DFT code, with the same PAW files. A threshold shift is the vacuum step of a blank, which is the same stack with a layer of HfO₂, less this stack's. The learned potential is poor for open 4f shells, so it melted Lu in place of Tm, and only the DFT relaxation tells the two apart. There Tm is trivalent, with its 4f electrons held in the core, so their levels are left out of the gap.", "check_against_measurements": "This method missed its check: for six elements, differences between mean shifts were 0.32 V off, where 0.25 was allowed and predicting no change gives 0.44. That supports a large change's direction, and not its size. The other quantities are unchecked. No measured shift was compared for B. No measured shift was compared for Tm.", "limits": "There is no silicon channel, gate metal or fixed charge, and the layer was put at the interface by hand. The potentials have no explicit long-range electrostatics. PET-MAD's energies favour large dipoles more than r²SCAN's do, so it probably exaggerates differences between layers. The slab's free faces can set its gap. The melt's height is fixed by an assumed volume for each oxide, which the added thickness mostly repeats.", "note": "This is one small glass. Its step scatters from glass to glass by 0.6 to 1.2 V, depending on the layer, so only the mean of many is a prediction. A state's shares are as our DFT code divides it among the atoms, and another division would give other shares.", "caution": "Some of these results are doubtful; see the notes after them.", "zero_of_the_shifts": "The blank only adds HfO₂ to HfO₂, which should shift nothing, yet its vacuum step lies 0.26 ± 0.05 V from that of the stack with no layer, for an unknown cause. So the zero of these shifts is unsure by about that much, and those from the blank were mostly more negative than the measured ones. This layer's mean shift is negative from the blank and positive from the stack with no layer, so the calculation doesn't show which way it moves a threshold.", "threshold_shift_of_all_cells_V": {"mean": -0.228, "standard_error": 0.086, "cells": 127, "mean_from_the_stack_with_no_layer": 0.036}, "r2SCAN": {"vacuum_step_hafnia_less_silica_eV": -1.603, "slab_gap_eV": 4.068, "highest_filled_state_shares": {"O": 0.94, "Si": 0.0, "Hf": 0.03, "Tm": 0.01, "B": 0.02}, "lowest_empty_state_shares": {"O": 0.4, "Si": 0.0, "Hf": 0.6, "Tm": 0.0, "B": 0.0}, "threshold_shift_V": 0.078, "largest_force_left_eV_per_angstrom": 0.3, "dopants": {"B": {"effective_coordination_number": 2.97, "oxygen_bond_angstrom": 1.373, "share_of_its_oxygens_on_Si": 0.39, "share_of_its_oxygens_on_Hf": 0.56}, "Tm": {"effective_coordination_number": 4.83, "oxygen_bond_angstrom": 2.176, "share_of_its_oxygens_on_Si": 0.11, "share_of_its_oxygens_on_Hf": 0.67}}, "Si_O_Si_bridges": 43, "oxygens_on_one_Si": 10, "O_O_bonds": 0}, "structure_from_the_learned_potentials": {"cell_angstrom": [10.5, 10.5, 29.0], "elements": "O Si Si O O O Si O O O O Si O Si Si O Si Si O O O Si Si O O O O O O O O O Si O O O Si Si O O O Si O O O O Si O Si O Si O O O O Si O O Si Si O O Si Si O O Si O Si O O O Hf O O Hf O O Hf O O O Hf Hf Hf O O Hf O O Hf O O Hf O O O Hf O O O O O O Hf Hf O O O O O O O O O O O Hf Hf O O O O O O Hf Hf O O Hf O O Hf Hf Hf O O O O Hf O Hf Hf Hf O O Tm B O O O O O O O Tm B O B O B B B O", "tags": "11011110011110101111101110110111100101000000001100000110011111001001000012212211222112212211122211111112211121121222122111212212221122222111122111111111111111111111", "positions_angstrom": [[1.767, 2.558, 9.789], [1.448, 7.87, 9.53], [0.545, 3.571, 9.042], [2.599, 0.35, 11.283], [10.367, 4.356, 10.299], [7.395, 0.682, 12.28], [4.656, 2.226, 13.051], [4.433, 6.752, 5.455], [5.133, 9.379, 5.951], [1.171, 10.12, 13.343], [4.845, 5.52, 9.669], [9.862, 4.861, 11.792], [3.449, 3.767, 16.759], [8.955, 9.348, 7.092], [6.072, 10.239, 12.232], [5.259, 4.156, 5.511], [9.383, 7.426, 10.661], [6.568, 8.378, 14.42], [6.17, 5.53, 12.792], [4.473, 1.662, 9.952], [8.374, 4.373, 12.174], [8.358, 6.497, 8.345], [2.094, 9.551, 12.13], [6.019, 3.004, 12.633], [3.403, 2.663, 12.07], [4.256, 7.725, 7.892], [8.287, 6.48, 9.977], [9.89, 6.527, 11.931], [6.817, 6.023, 8.269], [4.914, 0.62, 12.921], [9.359, 10.144, 13.405], [6.33, 8.811, 12.895], [5.696, 0.592, 9.623], [9.848, 2.943, 8.068], [9.446, 10.3, 8.306], [5.558, 9.913, 10.726], [4.066, 5.213, 5.889], [2.987, 1.84, 10.7], [5.896, 3.523, 7.921], [5.955, 1.586, 5.996], [10.474, 4.151, 5.778], [6.244, 3.152, 6.375], [1.408, 8.662, 8.129], [2.59, 8.597, 5.888], [10.284, 9.016, 6.166], [8.441, 7.936, 7.665], [6.788, 4.263, 11.957], [9.609, 0.825, 10.891], [6.064, 0.06, 6.609], [7.864, 3.404, 6.189], [1.165, 8.214, 6.595], [2.559, 4.74, 5.441], [1.379, 4.453, 7.944], [7.353, 0.748, 9.597], [9.536, 2.213, 13.089], [1.242, 4.994, 6.393], [0.971, 6.608, 6.424], [2.573, 6.719, 9.558], [8.995, 0.875, 12.417], [8.776, 10.447, 9.801], [8.8, 8.954, 10.574], [6.721, 4.085, 10.339], [9.262, 3.897, 6.853], [3.867, 6.323, 8.682], [1.402, 8.714, 10.906], [5.434, 0.229, 8.109], [4.122, 8.143, 6.294], [10.499, 7.185, 9.504], [6.134, 4.733, 8.982], [9.126, 5.378, 7.495], [7.634, 10.082, 6.452], [3.843, 5.244, 7.488], [1.396, 8.895, 16.78], [5.607, 7.761, 21.742], [5.606, 10.484, 21.548], [9.194, 0.205, 19.274], [9.106, 7.76, 21.74], [7.358, 5.274, 23.503], [8.693, 8.932, 16.47], [4.481, 7.764, 16.921], [9.109, 10.484, 21.549], [0.356, 2.833, 23.553], [9.106, 3.981, 23.13], [9.548, 3.541, 19.528], [4.464, 9.824, 16.708], [3.856, 5.275, 23.504], [9.105, 2.51, 21.74], [3.893, 5.985, 16.164], [3.856, 8.083, 23.555], [7.356, 2.833, 23.559], [9.049, 6.934, 18.862], [3.348, 6.417, 14.275], [0.815, 4.107, 19.249], [9.108, 9.23, 23.132], [0.357, 8.082, 23.555], [0.357, 0.025, 23.506], [7.492, 7.544, 17.389], [2.011, 0.511, 19.25], [3.994, 6.429, 19.867], [5.949, 9.499, 15.416], [5.601, 9.539, 18.558], [2.805, 9.452, 18.251], [0.363, 6.733, 19.849], [0.356, 5.275, 23.504], [2.107, 3.98, 23.13], [5.334, 4.706, 19.501], [7.498, 1.217, 19.948], [0.267, 1.407, 20.002], [7.356, 0.023, 23.506], [5.0, 1.189, 17.234], [5.972, 3.026, 18.708], [9.108, 5.234, 21.546], [8.719, 4.966, 18.592], [2.107, 10.483, 21.549], [5.607, 5.235, 21.547], [5.607, 2.51, 21.743], [0.402, 10.209, 18.151], [5.607, 3.981, 23.13], [7.356, 6.646, 22.03], [0.316, 4.206, 12.926], [7.041, 6.542, 19.843], [5.425, 5.55, 17.726], [2.107, 2.509, 21.741], [3.421, 3.957, 19.131], [3.857, 2.834, 23.556], [3.856, 1.394, 22.032], [5.647, 0.994, 19.177], [7.357, 8.082, 23.557], [2.106, 5.234, 21.547], [2.107, 9.23, 23.131], [9.184, 2.17, 18.092], [3.839, 1.211, 19.94], [0.356, 6.645, 22.029], [5.608, 9.231, 23.132], [0.355, 1.394, 22.03], [2.106, 7.761, 21.739], [3.856, 0.024, 23.507], [10.144, 7.745, 17.225], [4.316, 2.373, 14.623], [2.043, 5.69, 19.318], [2.318, 6.223, 17.439], [7.356, 1.395, 22.032], [3.856, 6.646, 22.029], [5.849, 7.537, 18.473], [10.45, 9.748, 15.44], [2.315, 2.098, 17.934], [2.483, 1.993, 15.62], [2.747, 7.623, 14.064], [0.875, 2.554, 14.545], [5.87, 6.948, 14.684], [8.132, 8.228, 14.765], [8.209, 0.277, 17.282], [1.978, 8.027, 15.12], [2.988, 8.42, 12.927], [8.649, 8.868, 19.258], [5.727, 3.088, 16.341], [0.026, 9.981, 14.075], [7.67, 2.382, 16.205], [0.1, 2.983, 13.545], [5.372, 4.775, 15.015], [5.808, 5.701, 14.099], [3.046, 3.263, 17.989], [8.344, 1.685, 17.091], [2.718, 10.416, 15.92]]}, "structure_after_r2SCAN": {"cell_angstrom": [10.5, 10.5, 29.0], "elements": "O Si Si O O O Si O O O O Si O Si Si O Si Si O O O Si Si O O O O O O O O O Si O O O Si Si O O O Si O O O O Si O Si O Si O O O O Si O O Si Si O O Si Si O O Si O Si O O O Hf O O Hf O O Hf O O O Hf Hf Hf O O Hf O O Hf O O Hf O O O Hf O O O O O O Hf Hf O O O O O O O O O O O Hf Hf O O O O O O Hf Hf O O Hf O O Hf Hf Hf O O O O Hf O Hf Hf Hf O O Tm B O O O O O O O Tm B O B O B B B O", "tags": "11011110011110101111101110110111100101000000001100000110011111001001000012212211222112212211122211111112211121121222122111212212221122222111122111111111111111111111", "positions_angstrom": [[1.795, 2.618, 9.762], [1.457, 7.871, 9.511], [0.545, 3.571, 9.042], [2.795, 0.434, 11.066], [10.386, 4.41, 10.288], [7.524, 0.939, 12.248], [4.73, 2.451, 12.995], [4.433, 6.752, 5.455], [5.133, 9.379, 5.951], [1.347, 10.275, 13.107], [4.837, 5.498, 9.67], [9.928, 5.012, 11.765], [3.513, 4.336, 16.58], [8.955, 9.348, 7.092], [6.196, 10.508, 12.196], [5.259, 4.156, 5.511], [9.366, 7.53, 10.635], [6.793, 8.613, 14.263], [6.25, 5.826, 12.577], [4.57, 1.898, 9.838], [8.438, 4.561, 12.188], [8.358, 6.497, 8.345], [2.268, 9.675, 11.926], [6.07, 3.255, 12.589], [3.458, 2.765, 12.0], [4.256, 7.725, 7.892], [8.275, 6.56, 9.979], [9.931, 6.675, 11.902], [6.817, 6.023, 8.269], [5.049, 0.848, 12.956], [9.535, 10.437, 13.432], [6.534, 9.058, 12.754], [5.756, 0.778, 9.555], [9.848, 2.943, 8.068], [9.446, 10.3, 8.306], [5.615, 10.184, 10.726], [4.066, 5.213, 5.889], [3.086, 1.973, 10.598], [5.896, 3.523, 7.921], [5.955, 1.586, 5.996], [10.474, 4.151, 5.778], [6.244, 3.152, 6.375], [1.408, 8.662, 8.129], [2.59, 8.597, 5.888], [10.284, 9.016, 6.166], [8.441, 7.936, 7.665], [6.872, 4.47, 11.886], [9.694, 0.905, 10.813], [6.064, 0.06, 6.609], [7.864, 3.404, 6.189], [1.165, 8.214, 6.595], [2.559, 4.74, 5.441], [1.379, 4.453, 7.944], [7.415, 0.902, 9.523], [9.695, 2.448, 12.876], [1.242, 4.994, 6.393], [0.971, 6.608, 6.424], [2.557, 6.698, 9.543], [9.128, 1.075, 12.341], [8.796, 10.533, 9.775], [8.791, 9.058, 10.577], [6.838, 4.145, 10.297], [9.262, 3.897, 6.853], [3.867, 6.323, 8.682], [1.467, 8.801, 10.82], [5.434, 0.229, 8.109], [4.122, 8.143, 6.294], [10.486, 7.245, 9.494], [6.134, 4.733, 8.982], [9.126, 5.378, 7.495], [7.634, 10.082, 6.452], [3.843, 5.244, 7.488], [1.77, 9.083, 16.701], [5.947, 8.283, 21.456], [5.946, 11.007, 21.262], [9.545, 0.588, 18.965], [9.446, 8.283, 21.454], [7.698, 5.797, 23.217], [8.939, 9.204, 16.133], [4.806, 8.217, 16.729], [9.449, 11.006, 21.263], [0.696, 3.356, 23.267], [9.447, 4.504, 22.844], [9.918, 3.881, 19.116], [4.756, 10.259, 16.459], [4.196, 5.798, 23.217], [9.445, 3.032, 21.454], [4.065, 6.52, 15.89], [4.196, 8.606, 23.269], [7.696, 3.355, 23.272], [9.31, 7.328, 18.64], [3.464, 6.476, 13.884], [1.135, 4.621, 18.804], [9.448, 9.753, 22.846], [0.697, 8.605, 23.268], [0.698, 0.548, 23.219], [7.771, 7.944, 17.214], [2.374, 0.913, 19.038], [4.346, 6.954, 19.586], [6.385, 9.813, 15.277], [5.946, 10.0, 18.312], [3.208, 9.866, 18.076], [0.688, 7.209, 19.602], [0.696, 5.798, 23.217], [2.447, 4.503, 22.844], [5.673, 5.172, 19.224], [7.881, 1.731, 19.628], [0.596, 1.885, 19.7], [7.696, 0.546, 23.219], [5.277, 1.613, 17.006], [6.255, 3.478, 18.441], [9.448, 5.757, 21.26], [8.969, 5.336, 18.373], [2.448, 11.006, 21.262], [5.947, 5.757, 21.261], [5.947, 3.032, 21.456], [0.794, 10.498, 17.999], [5.947, 4.504, 22.844], [7.696, 7.168, 21.743], [0.418, 4.44, 12.918], [7.341, 6.97, 19.593], [5.65, 5.975, 17.448], [2.447, 3.032, 21.454], [3.73, 4.446, 18.944], [4.197, 3.356, 23.27], [4.196, 1.917, 21.745], [5.991, 1.439, 18.925], [7.697, 8.605, 23.271], [2.446, 5.757, 21.261], [2.447, 9.753, 22.845], [9.593, 2.554, 17.655], [4.189, 1.678, 19.683], [0.696, 7.167, 21.743], [5.948, 9.754, 22.846], [0.695, 1.917, 21.744], [2.446, 8.284, 21.452], [4.197, 0.547, 23.22], [10.384, 8.072, 17.021], [4.417, 2.711, 14.55], [2.352, 6.18, 19.085], [2.51, 6.995, 17.282], [7.696, 1.918, 21.745], [4.196, 7.168, 21.743], [6.088, 8.004, 18.285], [10.827, 9.791, 15.24], [2.612, 2.555, 17.79], [2.596, 2.382, 15.555], [3.106, 7.784, 13.794], [0.886, 2.718, 14.507], [5.84, 7.31, 14.456], [8.335, 8.253, 14.54], [8.629, 0.612, 16.942], [2.749, 8.28, 15.055], [3.24, 8.598, 12.676], [8.958, 9.282, 19.055], [5.959, 3.525, 16.153], [0.277, 10.165, 13.927], [7.87, 2.705, 15.948], [0.196, 3.193, 13.471], [5.506, 5.132, 14.813], [5.851, 6.031, 13.86], [3.252, 3.78, 17.819], [8.677, 2.024, 16.738], [2.952, 10.789, 15.778]]}, "notes_on_the_results": {"known_limit": "Where our DFT code holds a lanthanide's 4f shell in the core, it uses pslibrary's PAW files with an added f projector. That projector was set by agreement with VASP, so a repeat in VASP isn't wholly independent. "}, "run_times": ["melt and quench of 2 cells with the learned potential PET-MAD, 64 runs (164 atoms): 2,099 to 4,952 s each on 4 vCPUs (AMD EPYC, Intel Xeon).", "r²SCAN relaxation in our DFT code, 128 runs (164 atoms): 104 to 811 s each on 16 vCPUs (AMD EPYC, Intel Xeon).", "HSE06 single point in our DFT code, 4 runs (164 atoms): 453 to 1,046 s each on 16 vCPUs (AMD EPYC, Intel Xeon)."]}